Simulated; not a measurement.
{"formula": "La4RhAsTe2", "space_group": "P2/m", "property": "magnetic moments under pressure", "method": {"name": "r²SCAN+rVV10, from cells of slightly less and more volume with the shape and atoms relaxed, at 0 K", "program": "dft", "known_error": "In our tests of r²SCAN on three strongly magnetic metals, the net moment's fall with pressure was within 12% of the measured one in two of them, but three times too small in YFe₂, and in 29 crystals whose d ln m/d ln V was 1 or more, another meta-GGA found no magnetic order in half, and typically differed by a factor of two in the rest."}, "notes": ["The values leave out spin–orbit coupling."], "caution": "Some of these results are doubtful; see the notes after them.", "structure": {"cell": {"a": 7.603, "b": 4.369, "c": 7.851, "beta": 107.44}, "sites": [["La", "2m", 0.2412, 0, 0.7894], ["La", "2n", 0.2389, 0.5, 0.2211], ["Rh", "1a", 0, 0, 0], ["As", "1e", 0.5, 0.5, 0], ["Te", "1f", 0, 0.5, 0.5], ["Te", "1g", 0.5, 0, 0.5]], "relaxed_in": "r²SCAN+rVV10", "starting_structure": "a calculated one from the Alexandria database"}, "values": {"log_moment_slope_with_log_volume": null, "hydrostatic_bulk_modulus_GPa": 57.0}, "ground_state": {"method": "r²SCAN+rVV10", "program": "dft", "energy_above_hull_meV_per_atom": 64, "magnetic_order": "ferromagnetic", "kind_of_order_is_decided_in_this_method": false}, "notes_on_the_results": {"notes": ["With 2% less and more volume (steps of 0.02 in ln V), and the shape and atoms relaxed, in the same magnetic order, the pressure changes by +1.19 and −1.09 GPa, which is a bulk modulus of 57.0 GPa. Each 1% of volume changes a by 0.29%, b by 0.34% and c by 0.31%, and the angles too.", "The moments are lost when squeezed, so no slope is given. From the squeezed cell to the stretched one, the integral of the spin density's size is 0.000, 0.058 and 0.083 μB per atom.", "Its elastic constants didn't settle whether the structure is mechanically stable, and these results are for it with its symmetry kept.", "The remaining notes are on the crystal's structure and ground state.", "The magnetic order is undecided, since a rougher run with opposed spins, which are slight within the atomic spheres, ended near or below parallel spins and wasn't followed up. DFT often gives a metal weak moments that the real one lacks, so this one's may not be real."]}, "run_times": {"this_property": ["r²SCAN+rVV10 relaxation in a fixed cell, 12 runs (8 atoms, 384 k-points, spin-polarised): from 51 s to 2.0 min (both of those: 3 steps) on 16 vCPUs, summing to 17 min."]}}